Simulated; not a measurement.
{"formula": "Zn3GeF8", "space_group": "Cm", "property": "surface energy and band edges", "of": {"face": "(1 1 -2)", "terminations": ["half a plane of F, with Zn at 0.20 Å, F at 0.39 Å and Ge at 0.48 Å beneath it as cut", "half a plane of F, with Zn at 0.58 Å beneath it as cut"]}, "method": {"name": "r²SCAN on a slab", "program": "dft"}, "notes": ["The cut leaves half of one plane on each side, and a face that ends in a whole plane can have very different values.", "The cut breaks 9.6 Zn–F (1.90 to 2.11 Å) and 1.6 Ge–F (2.11 Å) bonds per nm², for the two new faces together.", "The slab's two sides differ, so its energy and stress are their means, and any pair of numbers is in the order of the terminations.", "The slab is bare and stoichiometric. A learned potential (PET-OMat) chose its cut.", "The remaining notes are on the crystal's structure and ground state.", "The gap of a halide in r²SCAN is typically 25 to 35% too narrow, by our tests."], "caution": "Some of these results are doubtful; see the notes after them.", "values": {"mean_surface_energy_J_per_m2": null, "ionisation_energy_eV": null, "electron_affinity_eV": null}, "structure": {"cell": {"a": 11.859, "b": 4.043, "c": 8.553, "beta": 116.78}, "sites": [["Zn", "2a", 0, 0, 0], ["Zn", "2a", 0.0907, 0, 0.4676], ["Zn", "2a", 0.2743, 0, 0.9261], ["Ge", "2a", 0.3608, 0, 0.4214], ["F", "2a", 0.0947, 0, 0.87], ["F", "2a", 0.1039, 0, 0.2546], ["F", "2a", 0.2372, 0, 0.6773], ["F", "2a", 0.3198, 0, 0.1887], ["F", "2a", 0.4666, 0, 0.9897], ["F", "2a", 0.5437, 0, 0.4758], ["F", "2a", 0.8172, 0, 0.9472], ["F", "2a", 0.9073, 0, 0.4063]], "relaxed_in": "r²SCAN", "starting_structure": "a calculated one from the Alexandria database", "slab": {"atoms": 144, "thickness_A": 17.6, "surface_cell": {"a": 9.97, "b": 12.53, "gamma": 90.0}}}, "ground_state": {"method": "r²SCAN", "program": "dft", "energy_above_hull_meV_per_atom": 109, "magnetic_order": "none"}, "notes_on_the_results": {"notes": ["As cut, the slab has an electric field inside, from a polar cut or from charge that passes between its sides, and it wasn't relaxed. Another termination of this face needn't have one. Such a field tilts a slab's levels, and makes its energy depend on its thickness. So its figures are unreliable, and none is given as a value."], "on_the_method": {"known_error": "None applies, since it gives no value."}}, "run_times": {"this_property": ["The learned potential PET-OMat, first guess at the structure, which DFT may not use (12 atoms): 10 s on 4 vCPUs (AMD EPYC).", "The learned potential PET-OMat, screening and relaxations of candidate slabs, 5 runs (at most 128 atoms): from 78 s (1 face) to 6.0 min (13 faces) on 16 vCPUs (AMD EPYC), summing to 17 min.", "r²SCAN relaxation in a fixed cell, 2 runs (4 k-points, cell with vacuum): 31 s (72 atoms, 6 steps) and 50 s (108 atoms, 9 steps) on 16 vCPUs.", "r²SCAN single point, 16 runs: from 15 s (72 atoms, 4 k-points, cell with vacuum) to 7.0 min (72 atoms, 54 k-points, cell with vacuum) on 16 vCPUs, summing to 29 min.", "r²SCAN single point, 6 runs: from 17 s (12 atoms, 72 k-points) to 62 s (24 atoms, 54 k-points) on 4 vCPUs (Intel Xeon), summing to 3.0 min.", "r²SCAN single point with band energies (108 atoms, 6 k-points, bands at 17 k-points, cell with vacuum): 2.2 min on 16 vCPUs (Intel Xeon).", "r²SCAN single point with band energies, 2 runs (12 atoms, bands at 1 k-point): 10 s (45 k-points) and 12 s (30 k-points) on 4 vCPUs (Intel Xeon).", "HSE06 single point with band energies (12 atoms, 30 k-points, bands at 5 k-points): 10 s on 16 vCPUs (AMD EPYC).", "HSE06 single point (72 atoms, 4 k-points, cell with vacuum): 4.3 min on 16 vCPUs (Intel Xeon).", "Together these used 15 vCPU-hours.", "These runs were for 7 cuts of its faces together."]}}